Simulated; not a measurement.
{"formula": "Ti3Ni3Pd", "space_group": "P6_3/m", "property": "orbital make-up of the electronic states", "method": {"name": "r²SCAN, with Löwdin's projections of the states", "program": "our DFT code", "known_error": "In our tests on 61 crystals, our DFT code and VASP agreed within 0.05 eV on a centre and 1 point on a share nine times in ten, but another choice of orbitals often changes a share by 10 to 60% of itself, and typically moves a centre by 0.1 eV, or by 0.3 for an early metal's d and 0.7 for a metal's p."}, "notes": ["Our DFT code projects the states on free atoms' orbitals, made orthogonal by Löwdin's method, and our own script averages over energy, so counts and shares are approximate.", "A shell's centre is the mean energy of the middle 80% of its filled states, over all its element's atoms, and its marks are the means around their 10% and 90% points. Its count includes its share of the bonds, so a formally empty shell has one too.", "Energies are from the Fermi level, and states are counted down to −12 eV, or −17 for Ti 3d. A shell may have gaps between its marks, so its centre is a mean and needn't be a level. Weight in a distant band can pull a mark far out, and the centre too.", "Densities of states are of both spins, and are converged to about 5%, except beside narrow peaks and in dips. Those at the Fermi level are averaged over about 0.1 eV, so beside a steep edge they take in its tail.", "The rest of the states lies in shells that aren't named, such as most elements' outer s, or in no orbital, as between the atoms. Most metals' empty p shells aren't projected on, so their neighbours' counts and shares take in part of that weight."], "structure": {"cell": {"a": 7.084, "c": 4.349}, "sites": [["Ti", "6h", 0.429, 0.0873, 0.25], ["Ni", "6h", 0.0395, 0.8179, 0.25], ["Pd", "2c", "1/3", "2/3", 0.25]], "relaxed_in": "r²SCAN", "starting_structure": "a calculated one from the Alexandria database"}, "values": {"filled_shells": {"Ti 3d": {"electrons_per_atom": 2.9, "centre_eV": -2.24, "lower_mark_eV": -4.6, "upper_mark_eV": -0.3}, "Ni 3d": {"electrons_per_atom": 8.8, "centre_eV": -2.5, "lower_mark_eV": -4.0, "upper_mark_eV": -1.2}, "Pd 4d": {"electrons_per_atom": 9.2, "centre_eV": -4.17, "lower_mark_eV": -4.9, "upper_mark_eV": -2.4}}, "states_at_the_fermi_level_per_eV_per_atom": 0.94, "mean_states_per_eV_per_atom_in_ranges_from_the_fermi_level": {"−1.5 to 0 eV": 0.79, "−0.3 to 0 eV": 0.83, "0 to 0.3 eV": 0.94, "0 to 1.5 eV": 1.12}, "shares_at_the_fermi_level_percent": {"Ti 3d": 61, "Ni 3d": 21, "Pd 4d": 5, "the rest": 14}, "states_at_the_fermi_level_per_eV_per_atom_of_its_element": {"Ti 3d": 1.33, "Ni 3d": 0.46, "Pd 4d": 0.32}}, "ground_state": {"method": "r²SCAN", "program": "our DFT code", "energy_above_hull_meV_per_atom": 86, "magnetic_order": "none"}, "notes_on_the_results": {"notes": ["Within 1.5 eV of the Fermi level the density of states, per eV and atom and averaged over about 0.1 eV, is highest (1.48) at +0.40 eV. Within 1.5 eV of the Fermi level it is lowest (0.48) at −0.45 eV."]}, "run_times": {"this_property": ["Our DFT code, r²SCAN single point with density of states (14 atoms, 288 k-points, 1,815-point k-mesh for the density of states): 15 s on 16 vCPUs (AMD EPYC)."]}}